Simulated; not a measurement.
{"formula": "Cu3PdCl8", "space_group": "C2/m", "property": "band gap", "method": {"name": "HSE06, without phonons or spin–orbit coupling", "program": "dft", "known_error": "In our tests on 44 magnetic insulators of 3d metals, HSE06 missed the measured gap, mostly an edge of absorption, by 0.7 eV on average, and was usually too wide."}, "notes": ["Whether the gap is direct is judged in the zone of the magnetic cell, which is twice as large as the crystal's primitive cell and folds its bands.", "The remaining notes are on the crystal's structure and ground state.", "r²SCAN binds monovalent Cu in halides too weakly against divalent Cu and the metal, by 0.3 to 0.5 eV for each Cu atom in our tests against measurement. So it makes the real CuCl, CuBr and CuI unstable, and halides with less Cu too stable.", "r²SCAN+rVV10 can choose the wrong magnetic order, or give one to a crystal that really has none."], "caution": "The crystal's structure or ground state is in some doubt; see the notes after the results.", "structure": {"cell": {"a": 13.305, "b": 6.611, "c": 6.728, "beta": 117.06}, "sites": [["Cu", "2a", 0, 0, 0], ["Cu", "4f", 0.25, 0.25, 0.5], ["Pd", "2b", 0, 0.5, 0], ["Cl", "4i", 0.2296, 0, 0.7094], ["Cl", "4i", 0.2532, 0, 0.2685], ["Cl", "8j", -0.0028, 0.2469, 0.233]], "relaxed_in": "r²SCAN+rVV10", "starting_structure": "a calculated one from the Alexandria database"}, "values": {"band_gap_eV": 2.32, "gap_type": "indirect", "least_direct_gap_eV": 2.36, "sizes_of_the_largest_moments_within_atomic_spheres_μB": {"Cu": 0.66, "Cl": 0.14}}, "ground_state": {"method": "r²SCAN+rVV10", "program": "dft", "energy_above_hull_meV_per_atom": 15, "band_gap_eV": 0.57, "magnetic_order": "antiferromagnetic"}, "notes_on_the_results": {"notes": ["The remaining notes are on the crystal's structure and ground state.", "In its magnetic order, a distortion shifts atoms by up to 0.01 Å, which is averaged out in the structure that is given."]}, "run_times": {"this_property": ["HSE06 single point with band energies (24 atoms, 18 k-points, bands at 8 k-points, spin-polarised): 65 s on 32 vCPUs (AMD EPYC)."]}}